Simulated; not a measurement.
{"formula": "Sc3IrC4", "space_group": "Immm", "property": "phonon-limited electrical resistivity", "method": {"name": "An attempt at harmonic phonons and their coupling to the electrons by linear response in PBEsol, with spin–orbit coupling", "program": "dft", "known_error": "In our tests on 16 heavy metals it gave 0.6 to 1.3 times the measured resistivities, and typically 0.85 times."}, "notes": ["The second relaxation has no spin–orbit coupling.", "It's in PBEsol since we don't run r²SCAN's linear response with spin–orbit coupling.", "The remaining notes are on the crystal's structure and ground state.", "A measured crystal that otherwise matches it is reported with a distortion to a lower symmetry, which the calculated one lacks."], "values": {"resistivity_300K_microohm_cm": null}, "structure": {"cell": {"a": 3.447, "b": 4.432, "c": 12.187}, "sites": [["Sc", "2a", 0, 0, 0], ["Sc", "4j", 0.5, 0, 0.3094], ["Ir", "2c", 0.5, 0.5, 0], ["C", "8l", 0, 0.3364, 0.3722]], "relaxed_in": "r²SCAN", "starting_structure": "a calculated one from the Materials Project"}, "ground_state": {"method": "r²SCAN", "program": "dft", "energy_above_hull_meV_per_atom": 0, "magnetic_order": "none"}, "notes_on_the_results": {"notes": ["No value is given. In PBEsol it has an imaginary harmonic phonon, of 8.4i meV at q = (0.5, 0.5, 0) in the reciprocal axes of the cell that is given. The crystal may distort, or be held by its atoms' own motion, or the functional may be wrong. In that phonon, Ir has 57% of the atoms' mean square displacement and Sc 43%. That displacement is 57% along a and 42% along b. Of the mean square motion between Ir and its nearest neighbours (C), nearly all is across the bonds. There were 2 runs, in which the phonons' mesh, the k-points and the Fermi surface's mesh stood for supercells of the following widths. At 12, 36 and 97 Å, some phonons came out imaginary between the calculated wavevectors. At 14, 27 and 109 Å, a calculated phonon was imaginary, at 8.4i meV. For the linear response, the crystal was first relaxed again in PBEsol, where its volume is 2.2% smaller."]}, "run_times": {"this_property": ["PBEsol single point, 2 runs (8 atoms): 7 s (135 k-points) and 16 s (960 k-points) on 4 vCPUs (Intel Xeon).", "PBEsol relaxation (8 atoms, 405 k-points, 7 steps): 21 s on 4 vCPUs (Intel Xeon).", "PBEsol+SOC DFPT electron–phonon coupling with its ground state, Boltzmann resistivity and Eliashberg equations, completed despite an imaginary phonon (8 atoms, 405 k-points, 15-point q-mesh, 7,680-point fine k- and q-mesh): 2.4 h on 60 vCPUs (Intel Xeon).", "PBEsol+SOC DFPT electron–phonon coupling with its ground state, Boltzmann resistivity and Eliashberg equations, stopped early after an imaginary phonon (8 atoms, 256 k-points, 32-point q-mesh): 8.0 min on 60 vCPUs (Intel Xeon).", "Together these used 155 vCPU-hours."]}}